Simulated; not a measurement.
{"formula": "La2Au4Al3Sn", "space_group": "P-4m2", "property": "Bader charges", "method": {"name": "r²SCAN, with Bader's analysis of the density", "program": "our DFT code", "known_error": "In our tests on over 100 crystals, our DFT code's and VASP's mean charges of an element differed by 0.01 e in the median, and by about 0.3 e at most, in perchlorates, where our DFT code's match a calculation with all the electrons."}, "notes": ["Sites are numbered by element in the order of the structure's list, and are given only where an element's atoms differ by 0.05 e or more.", "A Bader charge is not an oxidation state: in a salt it's usually smaller, and in an alloy it also counts how the atoms share the space.", "Our own script averages the atoms' charges, and gives any maximum of the density on a bond between two like atoms of a non-metal or metalloid to those atoms.", "Electrons between the atoms, as in an electride, count as an atom's unless the density has a maximum there.", "The values leave out spin–orbit coupling."], "values": {"mean_charges_e": {"La": 1.61, "Au": -2.0, "Al": 1.52, "Sn": 0.21}, "charges_of_unlike_sites_e": {"Au1": -1.87, "Au2": -1.86, "Au3": -2.13, "Al1": 1.28, "Al2": 1.64}, "mean_basin_volumes_Å3": {"La": 22.6, "Au": 29.9, "Al": 9.8, "Sn": 22.0}}, "structure": {"cell": {"a": 4.473, "c": 10.803}, "sites": [["La", "2g", 0, 0.5, 0.2411], ["Au", "1a", 0, 0, 0], ["Au", "1b", 0.5, 0.5, 0], ["Au", "2g", 0, 0.5, 0.6443], ["Al", "1c", 0.5, 0.5, 0.5], ["Al", "2g", 0, 0.5, 0.8778], ["Sn", "1d", 0, 0, 0.5]], "relaxed_in": "r²SCAN", "starting_structure": "a calculated one from the Alexandria database"}, "ground_state": {"method": "r²SCAN", "program": "our DFT code", "energy_above_hull_meV_per_atom": 19, "magnetic_order": "none"}, "run_times": {"this_property": ["Our DFT code, r²SCAN single point with Bader charges (10 atoms, 384 k-points): 55 s on 4 vCPUs (AMD EPYC)."]}}